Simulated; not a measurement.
{"material": "FeSb₂ with Ni on 4 of 8 Fe sites", "family": "alloyed compounds of solder joints and wire bonds", "design": {"compound": "FeSb2", "pad_additive": "Ni", "pad_percent": 50, "solder_additive": "none", "solder_percent": 20}, "formula": "FeNiSb4", "started_from": "a measured structure of the plain compound (Acta Chemica Scandinavica, 1969; Crystallography Open Database 9012543)", "space_group_of_that_start": "Pnnm", "method": "r²SCAN, at 0 K, with the cell and atoms relaxed and without spin–orbit coupling", "check_against_measurements": {"summary": "For plain compounds the change of volume passed its check against diffraction, where differences between two missed by 1.6 percentage points (root mean square, 106 crystals), or 2.1 for those of Fe and Co (19). So did an additive's effect on it in alloys without Fe or Co, missing by 0.8 in 10 series. The heat was compared with calorimetry on 52 crystals, and on 11 additions, whose effects it missed by 3.7 kJ for each mole of atoms, against a bar of 2.5, and the energy above rivals is unchecked.", "properties": {"change of volume": {"bar": "missed, with an error in an additive's effect of 1.01 percentage points in alloys with Fe or Co, the only ones that missed, against a bar of 1 and 1.7 for predicting no change", "least_change_taken_as_resolved": "2.2 percentage points"}, "heat of reaction": {"bar": "missed, with an error in a change of 11 kJ for each mole of atoms, against a bar of 8 and 27 for predicting no change", "least_change_taken_as_resolved": "11.1 kJ/mol of atoms"}}}, "warnings": "The compound is in the lowest of the ordered structures that were tried, which isn't always the one that is known, and it may form only when hot or under pressure. Most measured compounds of Cu, Ni, Fe and Co give out more heat than is calculated, so a positive heat needn't mean that one doesn't form. The rivals are the elements and a list of binary compounds, calculated in the same way, with no solid solutions or ternary compounds. Phonons aren't tested.", "volume_change_on_forming_from_the_solid_elements_percent": -16.32, "heat_of_formation_kJ_per_mole_of_atoms": -4.91, "energy_above_its_rivals_kJ_per_mole_of_atoms": 4.5, "rivals_lowest_mixture_by_shares_of_the_atoms": {"Fe": 0.167, "Sb": 0.333, "NiSb2": 0.5}, "largest_move_of_an_atom_on_relaxing_angstrom": 0.11, "largest_strain_of_the_cells_shape_percent": 7.9, "passes_the_test_of_stability": true, "test_of_stability": "On relaxing, no atom moves by over 0.6 Å and the cell's shape strains by at most 12%. The crystal also lies at most 5 kJ for each mole of atoms above its rivals, or, if the compound without additives already lies above its own rivals, at most 5 kJ more than that.", "volume_cubic_angstrom_per_atom": 20.738, "density_g_per_cm3": 8.028, "structure_before_relaxing": {"cell_angstrom": [[5.8496, -6.4121, 0.0], [5.8496, 6.4121, 0.0], [-5.8496, 0.0, 6.5566]], "symbols": ["Fe", "Fe", "Sb", "Sb", "Sb", "Sb", "Fe", "Fe", "Sb", "Sb", "Sb", "Sb", "Ni", "Ni", "Sb", "Sb", "Sb", "Sb", "Ni", "Ni", "Sb", "Sb", "Sb", "Sb"], "fractional_positions": [[-0.0, 0.0, 0.0], [0.625, 0.375, 0.5], [0.7277, 0.7277, 0.6439], [0.2723, 0.2723, 0.3561], [0.7088, 0.4588, 0.8561], [0.5412, 0.2912, 0.1439], [0.25, 0.75, 0.0], [0.875, 0.125, 0.5], [0.9777, 0.4777, 0.6439], [0.5223, 0.0223, 0.3561], [0.9588, 0.2088, 0.8561], [0.7912, 0.0412, 0.1439], [0.5, 0.5, 0.0], [0.125, 0.875, 0.5], [0.2277, 0.2277, 0.6439], [0.7723, 0.7723, 0.3561], [0.2088, 0.9588, 0.8561], [0.0412, 0.7912, 0.1439], [0.75, 0.25, 0.0], [0.375, 0.625, 0.5], [0.4777, 0.9777, 0.6439], [0.0223, 0.5223, 0.3561], [0.4588, 0.7088, 0.8561], [0.2912, 0.5412, 0.1439]]}, "structure_after_relaxing": {"cell_angstrom": [[5.5753, -6.9449, 0.0025], [5.5753, 6.9449, 0.0025], [-5.5725, -0.0, 6.4245]], "symbols": ["Fe", "Fe", "Sb", "Sb", "Sb", "Sb", "Fe", "Fe", "Sb", "Sb", "Sb", "Sb", "Ni", "Ni", "Sb", "Sb", "Sb", "Sb", "Ni", "Ni", "Sb", "Sb", "Sb", "Sb"], "fractional_positions": [[-2e-05, 2e-05, -0.0], [0.62576, 0.37424, 0.5], [0.72827, 0.71808, 0.64613], [0.28192, 0.27173, 0.35387], [0.70092, 0.44954, 0.85758], [0.55046, 0.29908, 0.14242], [0.24915, 0.75085, 0.0], [0.87383, 0.12617, 0.5], [0.97255, 0.47368, 0.64541], [0.52632, 0.02745, 0.35459], [0.95594, 0.1983, 0.85427], [0.8017, 0.04406, 0.14573], [0.49621, 0.50379, 0.0], [0.12013, 0.87987, 0.5], [0.21647, 0.22641, 0.63849], [0.77359, 0.78353, 0.36151], [0.20723, 0.95857, 0.86145], [0.04143, 0.79277, 0.13855], [0.75439, 0.24561, 0.0], [0.38038, 0.61962, 0.5], [0.46509, 0.96415, 0.63533], [0.03585, 0.53491, 0.36467], [0.45379, 0.71139, 0.86133], [0.28861, 0.54621, 0.13867]]}, "additives_sites": "One ordered arrangement, the lowest that the learned potential PET-MAD found on relaxing candidates. It also gave the starting volume.", "moments_from_a_parallel_start_bohr_magnetons": [1.16, 1.27, -0.04, -0.04, -0.03, -0.03, 1.16, 1.18, -0.04, -0.04, -0.04, -0.04, -0.04, -0.02, -0.02, -0.02, -0.02, -0.02, -0.03, -0.03, -0.01, -0.01, -0.02, -0.02], "unused_percentage": "Where the design's additive is \"none\", nothing is added, and the percentage beside it has no effect.", "run_times": ["search of arrangements with the learned potential PET-MAD (24 atoms): 44 s on 16 vCPUs (AMD EPYC).", "r²SCAN relaxation of the cell, 2 runs (24 atoms): 2,661 to 5,057 s each on 16 vCPUs (Intel Xeon).", "r²SCAN relaxation of the cell, 2 runs (24 atoms): 980 to 1,012 s each on 60 vCPUs (Intel Xeon)."]}